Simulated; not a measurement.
{"formula": "ZrTiO4", "space_group": "Cmmm", "property": "Bader charges", "method": {"name": "r²SCAN, with Bader's analysis of the density", "program": "our DFT code", "known_error": "In our tests on over 100 crystals, our DFT code's and VASP's mean charges of an element differed by 0.01 e in the median, and by about 0.3 e at most, in perchlorates, where our DFT code's match a calculation with all the electrons."}, "notes": ["A Bader charge is not an oxidation state: in a salt it's usually smaller, and in an alloy it also counts how the atoms share the space.", "Our own script averages the atoms' charges, and gives any maximum of the density on a bond between two like atoms of a non-metal or metalloid to those atoms.", "The remaining notes are on the crystal's structure and ground state.", "The gap in r²SCAN is typically 20 to 30% too narrow, by our tests."], "values": {"mean_charges_e": {"Zr": 2.7, "Ti": 2.39, "O": -1.27}, "mean_basin_volumes_Å3": {"Zr": 9.9, "Ti": 7.1, "O": 13.2}}, "structure": {"cell": {"a": 6.648, "b": 6.724, "c": 3.119}, "sites": [["Zr", "2a", 0, 0, 0], ["Ti", "2c", 0.5, 0, 0.5], ["O", "4h", 0.2059, 0, 0.5], ["O", "4i", 0, 0.3143, 0]], "relaxed_in": "r²SCAN", "starting_structure": "a calculated one from the Alexandria database"}, "ground_state": {"method": "r²SCAN", "program": "our DFT code", "energy_above_hull_meV_per_atom": 79, "magnetic_order": "none"}, "notes_on_the_results": {"notes": ["The remaining notes are on the crystal's structure and ground state.", "Another structure of this formula, one from Alexandria in space group P2/c, lies 74 meV per atom below the crystal."]}, "run_times": {"this_property": ["Our DFT code, r²SCAN single point with Bader charges (6 atoms, 512 k-points): 8 s on 4 vCPUs (AMD EPYC)."]}}